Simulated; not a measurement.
{"formula": "Cd2SnSiP4", "space_group": "I-4", "property": "surface energy and band edges", "of": {"face": "(0 0 1)", "terminations": ["CdSn, with 2 P at 1.48 Å beneath it as cut", "2 P, with CdSi at 1.29 Å beneath it as cut"]}, "method": {"name": "r²SCAN on a slab", "program": "dft"}, "notes": ["The cut breaks 5.9 Cd–P (2.56 Å) and 5.9 Sn–P (2.52 Å) bonds per nm², for the two new faces together.", "The slab's two sides differ, so its energy and stress are their means, and any pair of numbers is in the order of the terminations.", "The slab is bare and stoichiometric. A learned potential (PET-OMat) chose its cut.", "The values leave out spin–orbit coupling.", "The remaining notes are on the crystal's structure and ground state.", "The gap in r²SCAN is typically 20 to 30% too narrow, by our tests."], "caution": "Some of these results are doubtful; see the notes after them.", "values": {"mean_surface_energy_J_per_m2": null, "ionisation_energy_eV": null, "electron_affinity_eV": null}, "structure": {"cell": {"a": 5.81, "c": 11.054}, "sites": [["Cd", "2a", 0, 0, 0], ["Cd", "2c", 0, 0.5, 0.25], ["Sn", "2b", 0, 0, 0.5], ["Si", "2d", 0, 0.5, 0.75], ["P", "8g", 0.2231, 0.2709, 0.6338]], "relaxed_in": "r²SCAN", "starting_structure": "a calculated one, made by putting other elements into a structure from the Materials Project or the Crystallography Open Database and relaxing it with the learned potential PET-OMat", "slab": {"atoms": 32, "thickness_A": 22.1, "surface_cell": {"a": 5.81, "b": 5.81, "gamma": 90.0}}}, "ground_state": {"method": "r²SCAN", "program": "dft", "energy_above_hull_meV_per_atom": 4, "magnetic_order": "none"}, "notes_on_the_results": {"notes": ["As cut, the slab has an electric field inside, from a polar cut or from charge that passes between its sides, and it wasn't relaxed. Another termination of this face needn't have one. Such a field tilts a slab's levels, and makes its energy depend on its thickness. So its figures are unreliable, and none is given as a value."], "on_the_method": {"known_error": "None applies, since it gives no value."}}, "run_times": {"this_property": ["The learned potential PET-OMat, first guess at the structure, which DFT may not use (8 atoms): 8 s on 4 vCPUs (AMD EPYC).", "The learned potential PET-OMat, screening and relaxations of candidate slabs, 3 runs (at most 128 atoms): from 54 s (1 face) to 4.7 min (14 faces) on 16 vCPUs, summing to 6.7 min.", "r²SCAN single point, 26 runs: from 16 s (16 atoms, 105 k-points) to 3.7 min (64 atoms, 48 k-points, cell with vacuum) on 16 vCPUs (AMD EPYC), summing to 23 min.", "r²SCAN single point, 9 runs: from 7 s (8 atoms, 54 k-points) to 56 s (48 atoms, 4 k-points, cell with vacuum) on 4 vCPUs (AMD EPYC), summing to 3.3 min.", "r²SCAN relaxation in a fixed cell, 8 runs (cell with vacuum): from 17 s (24 atoms, 9 k-points, 4 steps) to 2.5 min (64 atoms, 12 k-points, 7 steps) on 16 vCPUs (AMD EPYC), summing to 8.0 min.", "r²SCAN single point with band energies, 4 runs (cell with vacuum): from 49 s (40 atoms, 9 k-points, bands at 20 k-points) to 2.7 min (64 atoms, 15 k-points, bands at 22 k-points) on 16 vCPUs (AMD EPYC), summing to 8.0 min.", "r²SCAN single point with band energies (8 atoms, 4×4×4 k-mesh, bands at 1 k-point): 7 s on 4 vCPUs (AMD EPYC).", "HSE06 single point with band energies (8 atoms, 4×4×4 k-mesh, bands at 2 k-points): 25 s on 16 vCPUs (AMD EPYC).", "HSE06 single point, 4 runs (cell with vacuum): from 2.9 min (24 atoms, 4 k-points) to 32 min (48 atoms, 6 k-points) on 16 vCPUs (AMD EPYC), summing to 86 min.", "Together these used 35 vCPU-hours.", "These runs were for 6 cuts of its faces together."]}}